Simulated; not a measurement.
{"series": "dissociative adsorption, as the strain changes (reaction: SiH₂Cl₂(g) → SiHCl₂* + H*; crystal: Si₀.₅Ge₀.₅; face: (001)-2×1; cover of the other sites: none; at the two atoms of one dimer (bare Si and bare Si))", "what_changes": "the strain", "about": "These values are gathered from the members' own records, and the series may have further members that aren't given here. A pair of members is compared in the methods that have both. The methods disagree on it if two put it in opposite orders, each by more than any stated margin, and it's otherwise too close to tell if one is within that margin. Signs are counted likewise. A percentage is null where the mean size is within the margin. Agreement between methods doesn't show that they're right.", "quantities": [{"quantity": "the barrier from the lowest earlier minimum on the surface to the saddle, in eV", "methods_and_checks": ["Plane-wave PAW DFT on slabs in the DFT code, with no zero-point terms. A learned potential proposed the structures, r²SCAN+rVV10 converged them, and any other method is a single point on those. This sort of step missed our check against measurements. Against 3 measured activation energies of hydrides' and HCl's sticking on Si(001) and Ge(001), with zero-point terms added and the lowest of our mechanisms for each, r²SCAN+rVV10 was off by 0.33 eV on average (98% of their mean size), and too low in each. On the same structures the error was 0.26 eV (77%) in HSE06-D3(BJ), 0.21 eV (62%) in rev-vdW-DF2, 0.19 eV (57%) in RPBE. An apparent activation energy of sticking is only a rough measure of the saddle's energy from the gas. RPBE has no dispersion term, so can put a state that dispersion binds, as it does a large adsorbed molecule, far too high. The methods' agreement is therefore also counted without it."], "members": [{"member": "that of growth on Si", "note": "Its own record lists a doubt.", "r²SCAN+rVV10": 0.26, "HSE06-D3(BJ)": 0.29, "rev-vdW-DF2": 0.35, "RPBE": 0.24}, {"member": "none", "note": "Its own record lists a doubt.", "r²SCAN+rVV10": 0.18, "HSE06-D3(BJ)": 0.17, "rev-vdW-DF2": 0.25, "RPBE": 0.28}], "agreement": {"margin": 0.03, "all methods but RPBE": {"on_each_member's_sign": {"agree": 2, "disagree": 0}, "on_each_pair's_order": {"agree": 1, "disagree": 0}}, "all methods": {"on_each_member's_sign": {"agree": 2, "disagree": 0}, "on_each_pair's_order": {"agree": 0, "disagree": 1}}, "HSE06-D3(BJ) against r²SCAN+rVV10": {"on_each_member's_sign": {"agree": 2, "disagree": 0}, "on_each_pair's_order": {"agree": 1, "disagree": 0}, "mean_difference": 0.01, "mean_absolute_difference_as_percent_of_the_mean_size": 9.1, "mean_absolute_difference_in_changes_between_members_as_percent_of_their_mean_size": 50.0}, "rev-vdW-DF2 against r²SCAN+rVV10": {"on_each_member's_sign": {"agree": 2, "disagree": 0}, "on_each_pair's_order": {"agree": 1, "disagree": 0}, "mean_difference": 0.08, "mean_absolute_difference_as_percent_of_the_mean_size": 36.4, "mean_absolute_difference_in_changes_between_members_as_percent_of_their_mean_size": 25.0}, "RPBE against r²SCAN+rVV10": {"on_each_member's_sign": {"agree": 2, "disagree": 0}, "on_each_pair's_order": {"agree": 0, "disagree": 1}, "mean_difference": 0.04, "mean_absolute_difference_as_percent_of_the_mean_size": 27.3, "mean_absolute_difference_in_changes_between_members_as_percent_of_their_mean_size": 150.0}}}, {"quantity": "the largest rise on the whole way from the reactants to the products, any desorption included, in eV", "methods_and_checks": ["Plane-wave PAW DFT on slabs in the DFT code, with no zero-point terms. A learned potential proposed the structures, r²SCAN+rVV10 converged them, and any other method is a single point on those. This sort of step missed our check against measurements. Against 3 measured activation energies of hydrides' and HCl's sticking on Si(001) and Ge(001), with zero-point terms added and the lowest of our mechanisms for each, r²SCAN+rVV10 was off by 0.33 eV on average (98% of their mean size), and too low in each. On the same structures the error was 0.26 eV (77%) in HSE06-D3(BJ), 0.21 eV (62%) in rev-vdW-DF2, 0.19 eV (57%) in RPBE. An apparent activation energy of sticking is only a rough measure of the saddle's energy from the gas. RPBE has no dispersion term, so can put a state that dispersion binds, as it does a large adsorbed molecule, far too high. The methods' agreement is therefore also counted without it."], "members": [{"member": "that of growth on Si", "note": "Its own record lists a doubt.", "r²SCAN+rVV10": 0.26, "HSE06-D3(BJ)": 0.29, "rev-vdW-DF2": 0.35, "RPBE": 0.45}, {"member": "none", "note": "Its own record lists a doubt.", "r²SCAN+rVV10": 0.18, "HSE06-D3(BJ)": 0.17, "rev-vdW-DF2": 0.25, "RPBE": 0.4}], "agreement": {"margin": 0.03, "all methods but RPBE": {"on_each_member's_sign": {"agree": 2, "disagree": 0}, "on_each_pair's_order": {"agree": 1, "disagree": 0}}, "all methods": {"on_each_member's_sign": {"agree": 2, "disagree": 0}, "on_each_pair's_order": {"agree": 1, "disagree": 0}}, "HSE06-D3(BJ) against r²SCAN+rVV10": {"on_each_member's_sign": {"agree": 2, "disagree": 0}, "on_each_pair's_order": {"agree": 1, "disagree": 0}, "mean_difference": 0.01, "mean_absolute_difference_as_percent_of_the_mean_size": 9.1, "mean_absolute_difference_in_changes_between_members_as_percent_of_their_mean_size": 50.0}, "rev-vdW-DF2 against r²SCAN+rVV10": {"on_each_member's_sign": {"agree": 2, "disagree": 0}, "on_each_pair's_order": {"agree": 1, "disagree": 0}, "mean_difference": 0.08, "mean_absolute_difference_as_percent_of_the_mean_size": 36.4, "mean_absolute_difference_in_changes_between_members_as_percent_of_their_mean_size": 25.0}, "RPBE against r²SCAN+rVV10": {"on_each_member's_sign": {"agree": 2, "disagree": 0}, "on_each_pair's_order": {"agree": 1, "disagree": 0}, "mean_difference": 0.205, "mean_absolute_difference_as_percent_of_the_mean_size": 93.2, "mean_absolute_difference_in_changes_between_members_as_percent_of_their_mean_size": 37.5}}}, {"quantity": "the saddle's energy from the gas, in eV", "methods_and_checks": ["Plane-wave PAW DFT on slabs in the DFT code, with no zero-point terms. A learned potential proposed the structures, r²SCAN+rVV10 converged them, and any other method is a single point on those. This sort of step missed our check against measurements. Against 3 measured activation energies of hydrides' and HCl's sticking on Si(001) and Ge(001), with zero-point terms added and the lowest of our mechanisms for each, r²SCAN+rVV10 was off by 0.33 eV on average (98% of their mean size), and too low in each. On the same structures the error was 0.26 eV (77%) in HSE06-D3(BJ), 0.21 eV (62%) in rev-vdW-DF2, 0.19 eV (57%) in RPBE. An apparent activation energy of sticking is only a rough measure of the saddle's energy from the gas. RPBE has no dispersion term, so can put a state that dispersion binds, as it does a large adsorbed molecule, far too high. The methods' agreement is therefore also counted without it."], "members": [{"member": "that of growth on Si", "note": "Its own record lists a doubt.", "r²SCAN+rVV10": -0.21, "HSE06-D3(BJ)": -0.34, "rev-vdW-DF2": -0.09, "RPBE": 0.45}, {"member": "none", "note": "Its own record lists a doubt.", "r²SCAN+rVV10": -0.22, "HSE06-D3(BJ)": -0.36, "rev-vdW-DF2": -0.12, "RPBE": 0.4}], "agreement": {"margin": 0.03, "all methods but RPBE": {"on_each_member's_sign": {"agree": 2, "disagree": 0}, "on_each_pair's_order": {"agree": 0, "disagree": 0, "too_close_to_tell": 1}}, "all methods": {"on_each_member's_sign": {"agree": 0, "disagree": 2}, "on_each_pair's_order": {"agree": 0, "disagree": 0, "too_close_to_tell": 1}}, "HSE06-D3(BJ) against r²SCAN+rVV10": {"on_each_member's_sign": {"agree": 2, "disagree": 0}, "on_each_pair's_order": {"agree": 0, "disagree": 0, "too_close_to_tell": 1}, "mean_difference": -0.135, "mean_absolute_difference_as_percent_of_the_mean_size": 62.8, "mean_absolute_difference_in_changes_between_members_as_percent_of_their_mean_size": null}, "rev-vdW-DF2 against r²SCAN+rVV10": {"on_each_member's_sign": {"agree": 2, "disagree": 0}, "on_each_pair's_order": {"agree": 0, "disagree": 0, "too_close_to_tell": 1}, "mean_difference": 0.11, "mean_absolute_difference_as_percent_of_the_mean_size": 51.2, "mean_absolute_difference_in_changes_between_members_as_percent_of_their_mean_size": null}, "RPBE against r²SCAN+rVV10": {"on_each_member's_sign": {"agree": 0, "disagree": 2}, "on_each_pair's_order": {"agree": 0, "disagree": 0, "too_close_to_tell": 1}, "mean_difference": 0.64, "mean_absolute_difference_as_percent_of_the_mean_size": 297.7, "mean_absolute_difference_in_changes_between_members_as_percent_of_their_mean_size": null}}}, {"quantity": "the adsorption energy, in eV", "methods_and_checks": ["Plane-wave PAW DFT on slabs in the DFT code, with no zero-point terms. A learned potential proposed the structures, r²SCAN+rVV10 converged them, and any other method is a single point on those. This sort of step missed our check against measurements. Against 3 measured activation energies of hydrides' and HCl's sticking on Si(001) and Ge(001), with zero-point terms added and the lowest of our mechanisms for each, r²SCAN+rVV10 was off by 0.33 eV on average (98% of their mean size), and too low in each. On the same structures the error was 0.26 eV (77%) in HSE06-D3(BJ), 0.21 eV (62%) in rev-vdW-DF2, 0.19 eV (57%) in RPBE. An apparent activation energy of sticking is only a rough measure of the saddle's energy from the gas. RPBE has no dispersion term, so can put a state that dispersion binds, as it does a large adsorbed molecule, far too high. The methods' agreement is therefore also counted without it."], "members": [{"member": "that of growth on Si", "note": "Its own record lists a doubt.", "r²SCAN+rVV10": -0.47, "HSE06-D3(BJ)": -0.63, "rev-vdW-DF2": -0.44, "RPBE": 0.21}, {"member": "none", "note": "Its own record lists a doubt.", "r²SCAN+rVV10": -0.4, "HSE06-D3(BJ)": -0.53, "rev-vdW-DF2": -0.37, "RPBE": 0.12}], "agreement": {"margin": 0.03, "all methods but RPBE": {"on_each_member's_sign": {"agree": 2, "disagree": 0}, "on_each_pair's_order": {"agree": 1, "disagree": 0}}, "all methods": {"on_each_member's_sign": {"agree": 0, "disagree": 2}, "on_each_pair's_order": {"agree": 0, "disagree": 1}}, "HSE06-D3(BJ) against r²SCAN+rVV10": {"on_each_member's_sign": {"agree": 2, "disagree": 0}, "on_each_pair's_order": {"agree": 1, "disagree": 0}, "mean_difference": -0.145, "mean_absolute_difference_as_percent_of_the_mean_size": 33.3, "mean_absolute_difference_in_changes_between_members_as_percent_of_their_mean_size": 42.9}, "rev-vdW-DF2 against r²SCAN+rVV10": {"on_each_member's_sign": {"agree": 2, "disagree": 0}, "on_each_pair's_order": {"agree": 1, "disagree": 0}, "mean_difference": 0.03, "mean_absolute_difference_as_percent_of_the_mean_size": 6.9, "mean_absolute_difference_in_changes_between_members_as_percent_of_their_mean_size": 0.0}, "RPBE against r²SCAN+rVV10": {"on_each_member's_sign": {"agree": 0, "disagree": 2}, "on_each_pair's_order": {"agree": 0, "disagree": 1}, "mean_difference": 0.6, "mean_absolute_difference_as_percent_of_the_mean_size": 137.9, "mean_absolute_difference_in_changes_between_members_as_percent_of_their_mean_size": 228.6}}}, {"quantity": "the reaction energy, in eV", "methods_and_checks": ["Plane-wave PAW DFT on slabs in the DFT code, with no zero-point terms. A learned potential proposed the structures, r²SCAN+rVV10 converged them, and any other method is a single point on those. This sort of step missed our check against measurements. Against 3 measured activation energies of hydrides' and HCl's sticking on Si(001) and Ge(001), with zero-point terms added and the lowest of our mechanisms for each, r²SCAN+rVV10 was off by 0.33 eV on average (98% of their mean size), and too low in each. On the same structures the error was 0.26 eV (77%) in HSE06-D3(BJ), 0.21 eV (62%) in rev-vdW-DF2, 0.19 eV (57%) in RPBE. An apparent activation energy of sticking is only a rough measure of the saddle's energy from the gas. RPBE has no dispersion term, so can put a state that dispersion binds, as it does a large adsorbed molecule, far too high. The methods' agreement is therefore also counted without it."], "members": [{"member": "that of growth on Si", "note": "Its own record lists a doubt. In RPBE another of its products lies lower.", "r²SCAN+rVV10": -2.41, "HSE06-D3(BJ)": -2.56, "rev-vdW-DF2": -2.15, "RPBE": -1.45}, {"member": "none", "note": "Its own record lists a doubt. In RPBE another of its products lies lower.", "r²SCAN+rVV10": -2.43, "HSE06-D3(BJ)": -2.56, "rev-vdW-DF2": -2.17, "RPBE": -1.5}], "agreement": {"margin": 0.03, "all methods but RPBE": {"on_each_member's_sign": {"agree": 2, "disagree": 0}, "on_each_pair's_order": {"agree": 0, "disagree": 0, "too_close_to_tell": 1}}, "all methods": {"on_each_member's_sign": {"agree": 2, "disagree": 0}, "on_each_pair's_order": {"agree": 0, "disagree": 0, "too_close_to_tell": 1}}, "HSE06-D3(BJ) against r²SCAN+rVV10": {"on_each_member's_sign": {"agree": 2, "disagree": 0}, "on_each_pair's_order": {"agree": 0, "disagree": 0, "too_close_to_tell": 1}, "mean_difference": -0.14, "mean_absolute_difference_as_percent_of_the_mean_size": 5.8, "mean_absolute_difference_in_changes_between_members_as_percent_of_their_mean_size": null}, "rev-vdW-DF2 against r²SCAN+rVV10": {"on_each_member's_sign": {"agree": 2, "disagree": 0}, "on_each_pair's_order": {"agree": 0, "disagree": 0, "too_close_to_tell": 1}, "mean_difference": 0.26, "mean_absolute_difference_as_percent_of_the_mean_size": 10.7, "mean_absolute_difference_in_changes_between_members_as_percent_of_their_mean_size": null}, "RPBE against r²SCAN+rVV10": {"on_each_member's_sign": {"agree": 2, "disagree": 0}, "on_each_pair's_order": {"agree": 0, "disagree": 0, "too_close_to_tell": 1}, "mean_difference": 0.945, "mean_absolute_difference_as_percent_of_the_mean_size": 39.0, "mean_absolute_difference_in_changes_between_members_as_percent_of_their_mean_size": null}}}]}